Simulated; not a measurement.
{"formula": "CaYSeS", "space_group": "R3m", "property": "relaxed structure and formation energy", "method": {"name": "r²SCAN", "program": "dft", "known_error": "On compounds other than oxides and halides in our tests, it missed measured formation enthalpies by 0.06 eV per atom and volumes by 1.6% on average. Its competing phases and elements may have used any of our builds. Put on one zero, their energies agreed within 0.13 meV per atom in nine of ten, but about one magnetic run in fifty ended in another state."}, "notes": ["A learned potential took the relaxation's first steps, and DFT finished it. No distortion of lower symmetry was looked for, except any that an order of spins or orbitals brings, so the crystal may be unstable against one.", "The hull is built from a list of measured and predicted phases of these elements, in the same method. Most of those were relaxed by a learned potential and then loosely by DFT, which in a few left the potential's cell as it was.", "In our tests the cohesive energies of 22 transition metals missed by 0.4 eV per atom on average, and a compound carries its elements' errors in proportion.", "The states at the Fermi level are averaged over about 0.1 eV.", "The formation energy is relative to fcc Ca, hcp Y (ferromagnetic in r²SCAN, unlike the real metal; the moments lower that metal by about 40 meV per Y atom), trigonal Se and orthorhombic S₈.", "Our list of phases has no other structure of this formula, so none was compared."], "values": {"formation_energy_eV_per_atom": -2.244, "energy_above_hull_meV_per_atom": 50, "cohesive_energy_eV_per_atom": 5.17, "band_gap_eV": 0.0, "states_at_fermi_level_per_eV_per_atom": 0.36, "unenhanced_sommerfeld_coefficient_mJ_per_K2_per_mol_of_atoms": 0.84, "density_g_per_cm3": 4.28, "volume_Å3_per_atom": 23.26, "magnetic_order": "none", "dimensions_of_bonding": 3, "is_polar": true, "nearest_neighbours_Å": {"Y–S": 2.79, "Ca–S": 2.82, "Y–Se": 2.89}, "neighbours": {"Ca": "3 S at 2.82 Å and 3 Se at 2.92 Å [CaS₃Se₃ octahedron]", "Y": "3 S at 2.79 Å and 3 Se at 2.89 Å [YS₃Se₃ octahedron]", "Se": "3 Y at 2.89 Å and 3 Ca at 2.92 Å", "S": "3 Y at 2.79 Å and 3 Ca at 2.82 Å"}, "shortest_distances_of_other_pairs_Å": {"Ca–Y": 3.92}, "lowest_mixture_of_other_formulas": [{"formula": "CaSe", "space_group": "Fm-3m", "share_of_atoms": 0.5, "formation_energy_eV_per_atom": -2.324, "structure_is_from": "the Materials Project"}, {"formula": "YS", "space_group": "Fm-3m", "share_of_atoms": 0.5, "formation_energy_eV_per_atom": -2.264, "structure_is_from": "the Materials Project"}], "energy_above_that_mixture_meV_per_atom": 50}, "structure": {"cell": {"a": 4.011, "c": 20.034}, "sites": [["Ca", "3a", 0, 0, 0], ["Y", "3a", 0, 0, 0.4915], ["Se", "3a", 0, 0, 0.2442], ["S", "3a", 0, 0, 0.747]], "relaxed_in": "r²SCAN", "before_relaxation": {"source": "a calculated one from the Alexandria database", "space_group": "R3m", "cell": {"a": 4.02, "c": 20.179}, "sites": [["Ca", "3a", 0, 0, 0], ["Y", "3a", 0, 0, 0.4909], ["Se", "3a", 0, 0, 0.2438], ["S", "3a", 0, 0, 0.7466]]}}, "notes_on_the_results": {"notes": ["Through its 3 Se and 3 S, Ca shares edges with 6 Ca and 6 Y, and corners with 6 Y. Through its 3 Se and 3 S, Y shares edges with 6 Ca and 6 Y, and corners with 6 Ca.", "No lower state came from starting with parallel or opposed spins. The first, coarse run had moments, which died in the relaxation."]}, "run_times": {"relaxation_and_ground_state": ["The learned potential PET-MAD, first guess at the structure, which DFT may not use (4 atoms): 13 s on 4 vCPUs (AMD EPYC).", "r²SCAN single point, 8 runs: from 6 s (4 atoms, 108 k-points, spin-polarised) to 19 s (8 atoms, 196 k-points, spin-polarised, light settings) on 4 vCPUs (AMD EPYC), summing to 93 s.", "r²SCAN relaxation, 3 runs (4 atoms, 5 steps): from 10 s (500 k-points, spin-polarised) to 13 s (2,704 k-points) on 16 vCPUs (AMD EPYC), summing to 33 s.", "r²SCAN single point with band energies (4 atoms, 500 k-points, bands at 213 k-points): 14 s on 4 vCPUs (AMD EPYC).", "Together these used 17 vCPU-minutes."]}}